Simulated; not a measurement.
{"material": "amorphous Si₀.₈Zr₀.₂O₁.₄₅N₀.₃₆ on 4H-SiC", "family": "amorphous insulators on GaN and silicon carbide", "design": {"channel": "4H-SiC", "host": "Si", "guest": "Zr", "share": 0.2, "nitrogen": 0.2}, "what": "one cell of amorphous Si₀.₈Zr₀.₂O₁.₄₅N₀.₃₆", "formula": "Zr8N14O59Si32", "method": "Quenched from the melt with the learned potential PET-MAD, which also gave the vibrations, and relaxed with its cell in r²SCAN (our DFT code). The gap with vibrations is from one snapshot, so its difference from the gap at rest is noisy. A gap is at Γ. It passes over one filled level for every 20 anions, and up to as many empty ones that are spread over fewer than ten atoms. The optical permittivity is from r²SCAN in VASP.", "check_against_measurements": {"summary": "Barriers for holes were compared with 18 photoemission values from three groups, mostly of simple oxides on GaN. A change of insulator within one group's values was 0.63 eV off, against 1.03 eV for predicting no change, but among the metal oxides alone it was hardly better than predicting no change. Barriers for electrons failed the same check (1.6 eV off, no better than no change), and oxynitrides, the interface's own dipole and the other properties are unchecked.", "properties": {"barrier for holes": {"bar": "missed, with an error in a change of 0.63 eV, where 0.5 was allowed and predicting no change gives 1.03", "least_change_taken_as_resolved": "0.65 eV"}}, "failed": {"barrier for electrons": "an error in a change of 1.63 eV, against a bar of 0.50 and 1.60 for predicting no change"}}, "known_limit": "Against 12 measured cases on GaN and SiC, ten of this method's conduction edges were within about 0.8 eV, as often high as low. MgO's was about 3 eV too low, and that of an oxide of Al and Ti 1.5 eV too high. So a change in the barrier for electrons between insulators was no better than predicting none.", "caveats": ["By our own rule, a cell is partly crystallised if its cations' strongest Bragg peak is over half a perfect crystal's. Glassy ones have 0.15 to 0.4 of it, and some lie between.", "The hybrid's gaps of these glasses can miss those of real films by about 2 eV either way. Silica's is 9.9 eV against a measured 8.9 (Afanas'ev and Stesmans, 2000), and MgO's barriers on GaN are 2.3 eV for holes and 0.1 for electrons, against a measured 1.2 and 2.8 (Supardan and colleagues, 2019)."], "quench_ps": 14.4, "partly_crystallised": false, "density_g_cm3": 2.891, "optical_permittivity_zz": 2.816, "gap_ev": {"r2scan": 4.2, "hse06": 5.202, "dielectric_dependent_pbe0": 6.931, "dielectric_dependent_pbe0_with_vibrations": 7.019}, "cations": {"Si": {"anions_around": 4.0, "median_bond_angstrom": 1.637}, "Zr": {"anions_around": 5.375, "median_bond_angstrom": 2.141}}, "largest_force_left_ev_angstrom": 0.042, "structure_from_learned_potential": {"lattice_angstrom": [[11.667, 0.0, 0.0], [0.0, 11.667, 0.0], [0.0, 0.0, 11.667]], "sites_fractional": [["O", 0.0386, 0.209, 0.5786], ["O", 0.2694, 0.8638, 0.9867], ["O", 0.6684, 0.5054, 0.2564], ["O", 0.098, 0.5985, 0.3574], ["Si", 0.5492, 0.0427, 0.0573], ["Si", 0.1859, 0.5141, 0.4276], ["Si", 0.456, 0.9904, 0.8127], ["Si", 0.4893, 0.7604, 0.6681], ["O", 0.3711, 0.3183, 0.0945], ["O", 0.1345, 0.0309, 0.6819], ["N", 0.4561, 0.1194, 0.1401], ["Si", 0.6995, 0.2516, 0.0505], ["O", 0.2936, 0.9156, 0.5084], ["N", 0.813, 0.7426, 0.2267], ["O", 0.4095, 0.4805, 0.9346], ["Zr", 0.622, 0.8005, 0.1738], ["Si", 0.901, 0.5967, 0.8821], ["O", 0.8688, 0.7827, 0.4745], ["O", 0.039, 0.0054, 0.489], ["Si", 0.5801, 0.7434, 0.4224], ["O", 0.2315, 0.7441, 0.2607], ["Si", 0.8874, 0.4166, 0.3497], ["O", 0.3489, 0.0025, 0.317], ["Si", 0.3527, 0.3556, 0.9624], ["O", 0.2965, 0.6163, 0.0667], ["O", 0.0243, 0.6669, 0.1555], ["Si", 0.2517, 0.2622, 0.3979], ["O", 0.5202, 0.263, 0.3027], ["O", 0.2137, 0.3609, 0.9382], ["O", 0.5437, 0.4626, 0.4475], ["O", 0.4915, 0.8809, 0.7364], ["N", 0.1265, 0.0523, 0.9288], ["O", 0.6709, 0.7694, 0.0108], ["Si", 0.6849, 0.5894, 0.755], ["O", 0.8116, 0.6421, 0.782], ["N", 0.483, 0.9559, 0.9548], ["N", 0.0015, 0.2467, 0.8839], ["O", 0.9092, 0.0329, 0.0088], ["O", 0.0122, 0.1981, 0.1055], ["Si", 0.1158, 0.0964, 0.5587], ["Si", 0.4199, 0.4651, 0.3757], ["Si", 0.4944, 0.2394, 0.7658], ["O", 0.6346, 0.1378, 0.0015], ["Zr", 0.9198, 0.9278, 0.1454], ["O", 0.616, 0.3043, 0.7859], ["O", 0.239, 0.0388, 0.1269], ["O", 0.4252, 0.7185, 0.9159], ["O", 0.5127, 0.7178, 0.3018], ["Si", 0.8888, 0.6271, 0.1617], ["O", 0.1601, 0.5239, 0.5677], ["Si", 0.1294, 0.3134, 0.8381], ["Si", 0.8814, 0.328, 0.8609], ["Zr", 0.3679, 0.6536, 0.2135], ["O", 0.097, 0.4124, 0.743], ["N", 0.837, 0.6146, 0.0207], ["O", 0.2795, 0.2096, 0.2705], ["O", 0.916, 0.46, 0.8757], ["Si", 0.0993, 0.7063, 0.2671], ["Si", 0.4818, 0.2631, 0.1676], ["O", 0.0356, 0.8181, 0.3198], ["Zr", 0.5241, 0.2453, 0.4864], ["Si", 0.6677, 0.5057, 0.3942], ["O", 0.5955, 0.682, 0.7085], ["Si", 0.1959, 0.0758, 0.7983], ["O", 0.0184, 0.6541, 0.8383], ["N", 0.1576, 0.3697, 0.4159], ["O", 0.6723, 0.8414, 0.3656], ["Zr", 0.3042, 0.7453, 0.5162], ["O", 0.6307, 0.9627, 0.1414], ["N", 0.4447, 0.4865, 0.2346], ["O", 0.5228, 0.1023, 0.7707], ["Si", 0.6882, 0.6329, 0.9954], ["Si", 0.3451, 0.6038, 0.938], ["O", 0.2033, 0.2131, 0.7758], ["O", 0.8915, 0.5129, 0.2462], ["Si", 0.4067, 0.8348, 0.9921], ["O", 0.7826, 0.3005, 0.9525], ["N", 0.3212, 0.5715, 0.4041], ["O", 0.2484, 0.6013, 0.8416], ["O", 0.8347, 0.314, 0.7289], ["Si", 0.7035, 0.3396, 0.6841], ["Si", 0.3312, 0.0911, 0.2127], ["Zr", 0.0275, 0.8402, 0.4908], ["Si", 0.9117, 0.1939, 0.2038], ["Si", 0.3405, 0.0331, 0.4535], ["Si", 0.7826, 0.7472, 0.3746], ["O", 0.3705, 0.3408, 0.4303], ["O", 0.3192, 0.0144, 0.8017], ["N", 0.4918, 0.7758, 0.5243], ["O", 0.6479, 0.5584, 0.8858], ["Si", 0.1806, 0.9598, 0.0315], ["O", 0.9306, 0.2927, 0.3005], ["N", 0.2371, 0.1399, 0.4822], ["Si", 0.5727, 0.4724, 0.1643], ["N", 0.6917, 0.6436, 0.4336], ["N", 0.5935, 0.341, 0.1008], ["O", 0.4126, 0.2661, 0.875], ["O", 0.9147, 0.0588, 0.2477], ["Si", 0.0088, 0.1319, 0.9792], ["O", 0.5902, 0.5902, 0.088], ["O", 0.9507, 0.4545, 0.4673], ["O", 0.4457, 0.7997, 0.122], ["O", 0.6725, 0.2702, 0.5692], ["Zr", 0.0535, 0.373, 0.5703], ["O", 0.4477, 0.2741, 0.641], ["O", 0.0729, 0.8973, 0.095], ["Zr", 0.1398, 0.6214, 0.7208], ["O", 0.4641, 0.0865, 0.4879], ["O", 0.7612, 0.4063, 0.4102], ["O", 0.7838, 0.2155, 0.1551], ["O", 0.6922, 0.4796, 0.671], ["O", 0.3591, 0.7041, 0.6729], ["N", 0.1367, 0.7482, 0.5905]]}, "structure_after_r2scan": {"lattice_angstrom": [[12.108, 0.089, 0.07], [0.089, 11.459, 0.088], [0.07, 0.088, 11.461]], "sites_fractional": [["O", 0.0443, 0.2033, 0.5712], ["O", 0.2762, 0.8676, 0.9856], ["O", 0.6721, 0.4815, 0.2643], ["O", 0.1039, 0.5995, 0.3559], ["Si", 0.5437, 0.0466, 0.0515], ["Si", 0.1929, 0.5163, 0.4264], ["Si", 0.4542, 0.9975, 0.8057], ["Si", 0.4935, 0.7617, 0.6663], ["O", 0.3741, 0.3349, 0.0913], ["O", 0.1402, 0.0269, 0.6839], ["N", 0.4496, 0.1258, 0.13], ["Si", 0.6974, 0.2481, 0.0544], ["O", 0.2981, 0.9122, 0.5139], ["N", 0.8148, 0.7463, 0.2249], ["O", 0.394, 0.4828, 0.9053], ["Zr", 0.6219, 0.8017, 0.1704], ["Si", 0.8926, 0.5963, 0.8798], ["O", 0.8673, 0.7824, 0.4705], ["O", 0.0542, 0.9957, 0.4846], ["Si", 0.5801, 0.7456, 0.4195], ["O", 0.2264, 0.741, 0.2413], ["Si", 0.8842, 0.4146, 0.3594], ["O", 0.3588, 0.002, 0.3175], ["Si", 0.3453, 0.3595, 0.9562], ["O", 0.309, 0.611, 0.0647], ["O", 0.0183, 0.6647, 0.1517], ["Si", 0.2585, 0.2634, 0.3975], ["O", 0.5161, 0.2594, 0.3016], ["O", 0.2091, 0.3588, 0.9411], ["O", 0.5439, 0.4612, 0.4531], ["O", 0.4888, 0.887, 0.7283], ["N", 0.1317, 0.0566, 0.9323], ["O", 0.6736, 0.772, 0.006], ["Si", 0.6864, 0.5912, 0.755], ["O", 0.806, 0.6491, 0.7811], ["N", 0.482, 0.9595, 0.9488], ["N", 0.9987, 0.2476, 0.8847], ["O", 0.9203, 0.0238, 0.0125], ["O", 0.0023, 0.1977, 0.1095], ["Si", 0.1236, 0.0898, 0.5557], ["Si", 0.4239, 0.4677, 0.38], ["Si", 0.4909, 0.2473, 0.7657], ["O", 0.6337, 0.1379, 0.9986], ["Zr", 0.9352, 0.9158, 0.1549], ["O", 0.6064, 0.3125, 0.791], ["O", 0.2406, 0.0386, 0.133], ["O", 0.4243, 0.7217, 0.9072], ["O", 0.5159, 0.72, 0.2981], ["Si", 0.887, 0.6269, 0.1629], ["O", 0.1661, 0.5213, 0.5685], ["Si", 0.1234, 0.3154, 0.8422], ["Si", 0.8757, 0.3223, 0.8609], ["Zr", 0.3708, 0.6589, 0.2126], ["O", 0.0938, 0.4203, 0.7473], ["N", 0.8348, 0.6101, 0.0218], ["O", 0.2869, 0.2135, 0.268], ["O", 0.904, 0.4583, 0.8602], ["Si", 0.1002, 0.7045, 0.2572], ["Si", 0.4781, 0.2686, 0.1639], ["O", 0.0343, 0.817, 0.3125], ["Zr", 0.5227, 0.243, 0.4876], ["Si", 0.668, 0.5015, 0.4029], ["O", 0.5998, 0.686, 0.7071], ["Si", 0.1984, 0.0792, 0.7982], ["O", 0.0065, 0.6551, 0.8407], ["N", 0.165, 0.3709, 0.412], ["O", 0.6712, 0.8441, 0.363], ["Zr", 0.3056, 0.7408, 0.5301], ["O", 0.6148, 0.9654, 0.143], ["N", 0.4528, 0.4913, 0.238], ["O", 0.5225, 0.1086, 0.7636], ["Si", 0.6925, 0.6331, 0.9966], ["Si", 0.3407, 0.6111, 0.9278], ["O", 0.1953, 0.2192, 0.7699], ["O", 0.8881, 0.5146, 0.2545], ["Si", 0.4084, 0.8379, 0.9873], ["O", 0.7838, 0.3002, 0.9604], ["N", 0.3236, 0.5752, 0.4051], ["O", 0.2346, 0.6258, 0.8462], ["O", 0.8211, 0.2959, 0.7344], ["Si", 0.698, 0.3356, 0.6885], ["Si", 0.3347, 0.092, 0.2107], ["Zr", 0.0246, 0.8313, 0.4896], ["Si", 0.9029, 0.1876, 0.2082], ["Si", 0.3453, 0.0304, 0.4564], ["Si", 0.7795, 0.7487, 0.374], ["O", 0.3725, 0.3415, 0.4315], ["O", 0.3223, 0.026, 0.7976], ["N", 0.4904, 0.775, 0.5204], ["O", 0.6507, 0.557, 0.8885], ["Si", 0.1862, 0.9603, 0.0352], ["O", 0.9183, 0.2878, 0.3063], ["N", 0.2423, 0.1375, 0.4825], ["Si", 0.5774, 0.4707, 0.17], ["N", 0.689, 0.644, 0.4311], ["N", 0.5918, 0.3404, 0.0991], ["O", 0.4048, 0.2629, 0.874], ["O", 0.913, 0.0506, 0.2546], ["Si", 0.0098, 0.1286, 0.9826], ["O", 0.6025, 0.5935, 0.0979], ["O", 0.9577, 0.4495, 0.4708], ["O", 0.4488, 0.7987, 0.117], ["O", 0.6641, 0.265, 0.574], ["Zr", 0.0641, 0.3693, 0.5681], ["O", 0.4459, 0.287, 0.6397], ["O", 0.0849, 0.8924, 0.0976], ["Zr", 0.1268, 0.616, 0.7273], ["O", 0.4616, 0.0837, 0.4961], ["O", 0.7673, 0.4119, 0.4324], ["O", 0.7778, 0.2058, 0.1608], ["O", 0.6976, 0.4789, 0.6717], ["O", 0.3716, 0.6991, 0.6799], ["N", 0.1365, 0.7442, 0.5919]]}, "run_times": ["r²SCAN and HSE06 on the channel's crystal in our DFT code (8 atoms): 8 s on 16 vCPUs (Intel Xeon).", "melt, quench and vibrations of the glass with PET-MAD, 6 runs (113 atoms): 1,919 to 2,531 s each on 4 vCPUs (AMD EPYC).", "r²SCAN relaxation of the glass in our DFT code, 6 runs (113 atoms): 293 to 877 s each on 16 vCPUs (Intel Xeon).", "levels of the glass in our DFT code, once with HSE06 and twice with dielectric-dependent PBE0, 6 runs (113 atoms): 265 to 465 s each on 16 vCPUs (Intel Xeon).", "melt and quench of the insulator on the channel with PET-MAD, 10 runs (289 atoms): 827 to 1,871 s each on 16 vCPUs (AMD EPYC, Intel Xeon).", "r²SCAN relaxation of the stack in our DFT code, 10 runs (385 atoms): 157 to 227 s each on 16 vCPUs (AMD EPYC, Intel Xeon)."]}